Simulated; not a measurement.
{"title": "Selective deposition: binding and first reactions of PH₂(tBu) [(tert-butyl)phosphine] on Si(100)-(2×1), with one H on each dimer atom", "notation": "A star marks what is bound to the surface. tBu is tert-butyl.", "series": [{"series": "Selective deposition: PH₂(tBu) [(tert-butyl)phosphine] on each surface", "what_changes": "the surface"}, {"series": "Selective deposition: each precursor on Si(100)-(2×1), with one H on each dimer atom", "what_changes": "the precursor"}], "method": {"slab": "The slab was cut from the bulk crystal, with 7 atomic layers and an H-capped back. The lowest 2 layers and their H are held. For this record DFT relaxed all but the 32 held atoms of the slab's 80 (Si₅₆H₂₄), in a periodic cell of 10.87 by 10.87 Å at 90° (1.18 nm²) that is 30 Å high.", "dft": "Plane-wave PAW DFT, with a cutoff of 510 eV (around which the plane waves fade out), a 2×2 mesh of k-points shifted from Γ by 0.5 and 0.5 of a step, Gaussian smearing of 0.01 eV and a dipole correction. Each gas is one molecule in a box, at the same cutoff. Structures were converged on r²SCAN+rVV10's own forces, to 0.03 eV/Å unless a doubt says otherwise, by our optimiser, in which a learned potential only chooses the next point. Each energy is then a single point with a search for lower electronic states, magnetic ones included. The values in HSE06-D3(BJ), optB88-vdW, rev-vdW-DF2 and ωB97M-V are such single points on r²SCAN+rVV10's structures, and not those methods' own minima or saddles. ωB97M-V was run only where r²SCAN+rVV10 gives the slab a gap of over 1.2 eV in all the states concerned.", "search_for_poses": "Poses of the whole molecule were proposed by the learned potential PET-MAD-S 1.6.0 and another learned potential, from 240 starts and by brief heating. DFT relaxed 6 of the lowest. The bound state is the lowest that stayed whole, of those and of the reactions' own starts, and a lower one may exist.", "search_for_reactions": "The sorts of reaction were chosen by rule, from the molecule's groups and the face's sites. Each was searched with the potential PET-MAD (PET-MAD-S 1.6, learned from r²SCAN without spin), with D3(BJ) added, from many docked starts at a few sites of each kind and from the lowest poses, by climbing from half-made bonds and by driving them. A second search with a learned potential proposed further paths. DFT followed the likeliest paths of the likeliest sorts, going by their tops and by how firmly their products are held. A product is its own path's, and a lower one may lie at another site. A saddle has a negative curvature in DFT, and was followed down on both sides. No barrier was searched for between the gas, the bound state and a path's own start. A lower path, or another reaction altogether, may exist.", "warnings": "The optimiser's points go through the program's interface for dynamics, which can warn of a trajectory's energy whenever the search jumps to an unrelated structure. A real change of electronic state at a given structure shows against its single point, and is then listed as a doubt.", "states": "All of these are r²SCAN+rVV10's, unless a key names another method. An atom's number is its place in the cell, and a bonded neighbour is any atom within about 1.3 times the sum of the covalent radii, which at a saddle can be a mere contact. Energies count from the surface before the step, with any arriving gas far away. An imaginary wavenumber is from DFT's curvature along a direction that the optimiser's model gave, so its size is a lower limit. Bader's charges are left out where their basins were doubtful, and on a slab with covalent bonds between like atoms, where their signs can mislead. Löwdin's are on another scale, and are too positive by the electrons that their orbitals miss, as their mean shows. A slab's gap and edges are those of the whole thin slab at its k-points, surface states and underside included, so they aren't the material's own. Those points omit Γ, so they can overstate even the slab's gap, and serve only to compare states. Where a molecule has no bound empty level, its LUMO is a state of its box. The dipole is the whole cell's, and is positive where its positive end is on top. Lists of vibrations hold the other atoms still, and so can give a smaller imaginary one. Positions are those of the molecule and the atoms that hold it, with the vacuum along +z."}, "known_errors": ["This method's transition states missed our check against measurements: r²SCAN+rVV10 put 18 of 19, mostly of small molecules on silicon and metals, lower against the gas than experiments do, and was off by 0.38 eV on average (76% of their mean size, or 3.7 decades in a rate at 250 °C), and rev-vdW-DF2 by 0.30 eV (59%). A second check judged r²SCAN+rVV10's mean errors by pass marks that we fixed beforehand. Its measurements are mostly of small molecules, and its desorptions mostly of weakly bound ones, near 200 K. The 55 free-energy barriers to desorption from metals were 22% off, mostly too high, which passes, but is no better than guessing one value for all (rev-vdW-DF2 was 30% off, mostly too low, and misses). Without Au and Ag r²SCAN+rVV10's error is 32%, which would miss. The 31 on bare oxides and graphite were 18% off, which passes (rev-vdW-DF2 was 29% off, and misses). The 20 prefactors of desorption were 1.5 decades off, mostly too high, which only just passes, but is no better than guessing one value for all. The 16 free-energy barriers to a first reaction on metals were 26% off, mostly too low, which misses (rev-vdW-DF2 was 26% off, mostly too low, and misses). The 14 free-energy barriers to a layer's decomposition on metals were 51% off, mostly too high, which misses, and is no better than guessing one value for all (rev-vdW-DF2 was 50% off, and misses). The worst was four times too high, in a perfect layer that left its fragments no free site, and 3 more layers gave no value. The 10 chances that a precursor reacts at a collision were 4.2 decades off, too high in 8, which misses, and is no better than guessing one value for all (rev-vdW-DF2 was 4.0 decades off, too high in 8, and misses). About half of those references are our estimates from the dose that saturates a face, whereas the calculation is for its best site. The 12 chances that H₂ or CH₄ reacts at a collision with a metal were 1.6 decades off, too high in 12, which passes (rev-vdW-DF2 was 1.0 decades off, too high in 10, and passes). The 43 full layers' densities were 27% off, which misses. On metals the outcome was right for 42 of 43 molecules that react on heating, and 18 of 27 that leave whole, which misses. Another 5 of its slowest cases hadn't ended. No rate was checked for a precursor of Mo, Ru or Hf, on a native oxide, or for any precursor on a layer.", "In r²SCAN+rVV10, 39 bound states moved by 0.02 eV on average (1% of the binding), and by 0.2 eV at most. The tops of 34 fastest reactions moved by 0.11 eV (11% of the barrier): four were lower by 0.1 to 0.5 eV, and three were higher, the worst by 0.8 and 1.2 eV. Once a slower reaction's top fell by 0.5 eV, which made it the fastest. Both searches share their potentials and their rules for sites, so they can miss the same path.", "Outside the rates, energies are electronic ones, extrapolated to no smearing, with no zero-point, thermal or entropy terms and no spin–orbit coupling. They hold for this slab and coverage, and the slab's size wasn't varied for this case.", "The face is one ideal slab, without steps, defects or impurities other than any that its description names, and it carries one such molecule in each cell.", "These are calculated steps on ideal slabs, and no forecast of whether or where a film grows, even where the methods agree. A rule that we built on such steps called 22 of 50 published cases of selective deposition rightly (44%), where always saying “no selectivity” gets 25.", "Our H-terminated Si(100) is taken to keep all its H, but a dimer's loss of H₂ costs only 2.2 eV on average in r²SCAN+rVV10. So a hot face has some bare dimers, whose reactions are left out, and can outweigh those that are given."], "doubts": ["This is the flat monohydride, whereas a wafer that was last cleaned in HF is rougher and richer in H."], "binding": {"value": {"quantity": "adsorption energy, which is negative where it binds. With its sign turned it's the barrier to desorption, if none lies in the way of adsorption", "eV": {"r²SCAN+rVV10": -0.33, "HSE06-D3(BJ)": -0.46, "optB88-vdW": -0.45, "rev-vdW-DF2": -0.33, "ωB97M-V": -0.44}, "agreement": "The slab's 5 methods with dispersion agree on the sign, and span 0.13 eV, or 39% of r²SCAN+rVV10's value."}, "relaxed_poses_above_the_lowest_in_r²SCAN+rVV10_eV": "0.00, 0.00, 0.02, 0.02, 0.04, 0.05. These are the relaxations' own energies, before any search for a lower magnetic state.", "held_by": "no bond or hydrogen bond, going by distances", "shortest_distances_Å": {"its P to the face's H": 2.88}, "states": {"the surface alone": {"bonded_neighbours_Å": {"H74": "Si50 1.49", "H78": "Si54 1.49"}, "loewdin_charges_e": {"H74": -0.04, "H78": -0.04, "mean of all atoms": 0.04}, "gap_eV": {"r²SCAN+rVV10": 1.69, "HSE06-D3(BJ)": 2.12}, "band_edges_from_the_vacuum_eV": {"r²SCAN+rVV10": {"highest_filled": -5.24, "lowest_empty": -3.56}, "HSE06-D3(BJ)": {"highest_filled": -5.49, "lowest_empty": -3.37}}, "dipole_e_Å": 0.04}, "the free molecule": {"bonded_neighbours_Å": {"P81": "H83 1.42, H82 1.42, C85 1.88", "H89": "C84 1.09"}, "loewdin_charges_e": {"P81": 0.2, "H89": 0.19, "mean of all atoms": 0.03}, "homo_lumo_gap_eV": {"r²SCAN+rVV10": 5.8, "HSE06-D3(BJ)": 6.07}}, "the bound molecule": {"bonded_neighbours_Å": {"H74": "Si50 1.49", "H78": "Si54 1.49", "P81": "H82 1.42, H83 1.42, C85 1.88", "H89": "C84 1.09"}, "loewdin_charges_e": {"H74": -0.06, "H78": -0.07, "P81": 0.21, "H89": 0.19, "mean of all atoms": 0.04}, "gap_eV": {"r²SCAN+rVV10": 1.68, "HSE06-D3(BJ)": 2.11}, "dipole_e_Å": 0.27}}, "vibrations": {"method": "r²SCAN+rVV10, harmonic, with imaginary wavenumbers written as negative", "moving_atoms": "C4H11P", "zero_point_energy_less_the_reactants_eV": 0.02, "wavenumbers_per_cm": [3096, 3091, 3089, 3075, 3073, 3068, 3006, 3002, 2994, 2376, 2364, 1504, 1494, 1493, 1474, 1473, 1468, 1414, 1383, 1382, 1229, 1227, 1203, 1085, 1045, 1041, 957, 947, 942, 842, 831, 801, 583, 387, 382, 352, 294, 292, 290, 266, 260, 216, 77, 61, 53, 37, 33, -6]}, "positions_Å": "Si50 5.97 7.64 14.94; Si54 -0.52 8.66 14.93; H74 5.66 8.03 16.34; H78 -0.18 8.26 16.32; P81 3.00 8.24 17.44; H82 3.84 7.19 17.90; H83 3.94 9.25 17.76; C84 1.02 7.18 19.04; C85 1.95 8.39 19.00; C86 2.81 8.43 20.26; C87 1.13 9.68 18.89; H88 0.37 7.24 19.92; H89 0.39 7.12 18.16; H90 1.59 6.24 19.11; H91 2.18 8.52 21.14; H92 3.49 9.29 20.25; H93 3.41 7.52 20.36; H94 1.77 10.56 18.86; H95 0.50 9.69 18.00; H96 0.48 9.77 19.76"}, "reactions": [{"sort": "scission of its P–H bond", "equation": "PH₂(tBu) → PH(tBu)* + H*, opening one of the face's Si–Si bonds", "reacting_bonds": {"where_the_path's_search_began": "with the molecule's P brought to a SiH bonded to three Si, and its H to a SiH bonded to three Si, across the bond between those", "bonds_to_form": ["P81–Si51", "H82–Si56"], "bonds_to_break": ["P81–H82", "Si51–Si56"]}, "outcome": "Two saddles were found on the path.", "values": [{"quantity": "barrier, from the bound molecule to the highest saddle", "eV": {"r²SCAN+rVV10": 1.12, "HSE06-D3(BJ)": 1.06, "optB88-vdW": 1.09, "rev-vdW-DF2": 1.07, "ωB97M-V": 1.42}, "agreement": "The slab's 5 methods with dispersion span 0.36 eV, or 32% of r²SCAN+rVV10's value."}, {"quantity": "energy of the highest saddle, from the reactants apart", "eV": {"r²SCAN+rVV10": 0.79, "HSE06-D3(BJ)": 0.61, "optB88-vdW": 0.64, "rev-vdW-DF2": 0.74, "ωB97M-V": 0.98}, "agreement": "The slab's 5 methods with dispersion agree on the sign, and span 0.37 eV, or 47% of r²SCAN+rVV10's value."}, {"quantity": "reaction energy with all the products on the surface, from the reactants apart", "eV": {"r²SCAN+rVV10": -0.5, "HSE06-D3(BJ)": -0.63, "optB88-vdW": -0.66, "rev-vdW-DF2": -0.5, "ωB97M-V": -0.61}, "agreement": "The slab's 5 methods with dispersion agree on the sign, and span 0.16 eV, or 32% of r²SCAN+rVV10's value."}], "notes": ["HSE06-D3(BJ)'s values are less sure, since the program warned of saddle 1 (dispersion reference change)."], "states": [{"state": "the path's start", "is": "a minimum", "energy_eV": -0.3, "lengths_Å": {"P81–Si51": 3.99, "H82–Si56": 5.07, "P81–H82": 1.42, "Si51–Si56": 2.41}, "bonded_neighbours_Å": {"Si51": "H75 1.49, Si46 2.35, Si43 2.36, Si56 2.41", "Si56": "H80 1.49, Si47 2.36, Si48 2.36, Si51 2.41", "P81": "H82 1.42, H83 1.42, C85 1.88", "H82": "P81 1.42"}, "loewdin_charges_e": {"Si51": 0.16, "Si56": 0.16, "P81": 0.22, "H82": 0.01, "mean of all atoms": 0.04}, "gap_eV": {"r²SCAN+rVV10": 1.69, "HSE06-D3(BJ)": 2.12}, "dipole_e_Å": 0.31}, {"state": "saddle 1", "is": "a saddle", "energy_eV": 0.65, "lengths_Å": {"P81–Si51": 2.35, "H82–Si56": 3.33, "P81–H82": 1.41, "Si51–Si56": 2.79}, "angles_deg": {"H82–P81–Si51": 112, "Si56–Si51–P81": 81, "P81–H82–Si56": 78, "Si51–Si56–H82": 61}, "imaginary_wavenumber_per_cm": 62, "bonded_neighbours_Å": {"Si51": "H75 1.55, Si43 2.34, Si46 2.35, Si56 2.79, P81 2.35", "Si56": "H80 1.51, Si47 2.35, Si48 2.35, Si51 2.79", "P81": "H83 1.41, H82 1.41, C85 1.85, Si51 2.35", "H82": "P81 1.41"}, "loewdin_charges_e": {"Si51": 0.19, "Si56": -0.06, "P81": 0.56, "H82": 0.05, "mean of all atoms": 0.04}, "gap_eV": {"r²SCAN+rVV10": 1.42, "HSE06-D3(BJ)": 1.82}, "dipole_e_Å": 0.81}, {"state": "intermediate 1", "is": "a minimum", "energy_eV": 0.55, "lengths_Å": {"P81–Si51": 2.26, "H82–Si56": 2.99, "P81–H82": 1.4, "Si51–Si56": 3.42}}, {"state": "saddle 2", "is": "a saddle", "energy_eV": 0.79, "lengths_Å": {"P81–Si51": 2.27, "H82–Si56": 2.31, "P81–H82": 1.47, "Si51–Si56": 3.73}, "angles_deg": {"H82–P81–Si51": 103, "Si56–Si51–P81": 62, "P81–H82–Si56": 124, "Si51–Si56–H82": 53}, "imaginary_wavenumber_per_cm": 668, "bonded_neighbours_Å": {"Si51": "H75 1.50, P81 2.27, Si46 2.33, Si43 2.35", "Si56": "H80 1.51, Si48 2.34, Si47 2.35", "P81": "H83 1.41, H82 1.47, C85 1.88, Si51 2.27", "H82": "P81 1.47"}, "loewdin_charges_e": {"Si51": 0.2, "Si56": -0.18, "P81": 0.51, "H82": 0.07, "mean of all atoms": 0.04}, "gap_eV": {"r²SCAN+rVV10": 1.41, "HSE06-D3(BJ)": 1.8}, "dipole_e_Å": 0.71}, {"state": "the path's end", "is": "a minimum", "energy_eV": -0.5, "lengths_Å": {"P81–Si51": 2.28, "H82–Si56": 1.49, "P81–H82": 2.52, "Si51–Si56": 4.15}, "bonded_neighbours_Å": {"Si51": "H75 1.50, P81 2.28, Si43 2.35, Si46 2.36", "Si56": "H82 1.49, H80 1.49, Si48 2.34, Si47 2.34", "P81": "H83 1.42, C85 1.89, Si51 2.28", "H82": "Si56 1.49"}, "loewdin_charges_e": {"Si51": 0.22, "Si56": 0.27, "P81": 0.12, "H82": -0.07, "mean of all atoms": 0.04}, "gap_eV": {"r²SCAN+rVV10": 1.74, "HSE06-D3(BJ)": 2.17}, "dipole_e_Å": 0.21}], "vibrations_at_its_top": {"method": "r²SCAN+rVV10, harmonic, with imaginary wavenumbers written as negative", "moving_atoms": "C4H12PSi", "zero_point_energy_less_the_reactants_eV": -0.01, "wavenumbers_per_cm": [3103, 3099, 3096, 3084, 3078, 3074, 3011, 3007, 3002, 2447, 2124, 2017, 1504, 1495, 1491, 1473, 1472, 1466, 1418, 1388, 1385, 1230, 1218, 1192, 1065, 1028, 1014, 962, 950, 944, 814, 802, 740, 657, 571, 558, 481, 389, 380, 355, 347, 298, 292, 273, 261, 220, 217, 126, 110, 93, 60, 44, 21, -669]}, "positions_Å": {"saddle 2": "Si43 4.05 1.44 13.71; Si46 1.27 -1.36 13.68; Si47 -1.25 1.36 13.78; Si48 1.36 4.00 13.76; Si51 2.85 -0.17 14.92; Si56 0.26 2.49 15.18; H75 3.86 -1.19 15.36; H80 -0.65 3.39 15.99; P81 2.21 0.48 17.00; H82 1.77 1.86 16.80; H83 0.94 -0.07 17.27; C84 3.06 -1.78 18.35; C85 3.26 -0.26 18.38; C86 4.72 0.10 18.15; C87 2.75 0.32 19.70; H88 3.64 -2.23 19.16; H89 2.01 -2.05 18.50; H90 3.40 -2.22 17.42; H91 5.33 -0.33 18.95; H92 4.87 1.18 18.15; H93 5.09 -0.29 17.20; H94 2.87 1.40 19.74; H95 1.70 0.08 19.87; H96 3.33 -0.11 20.53", "the path's end": "Si43 4.03 1.41 13.74; Si46 1.31 -1.32 13.75; Si47 -1.33 1.31 13.72; Si48 1.41 4.05 13.72; Si51 2.90 -0.18 15.07; Si56 -0.04 2.76 15.03; H75 3.98 -1.21 15.21; H80 -0.95 3.67 15.78; P81 2.42 0.49 17.19; H82 0.75 2.00 16.04; H83 1.13 -0.10 17.23; C84 2.98 -2.23 17.91; C85 3.32 -0.79 18.26; C86 4.82 -0.52 18.13; C87 2.87 -0.50 19.69; H88 3.52 -2.91 18.58; H89 1.91 -2.43 18.03; H90 3.26 -2.49 16.89; H91 5.37 -1.18 18.81; H92 5.06 0.51 18.40; H93 5.18 -0.71 17.12; H94 3.10 0.53 19.99; H95 1.79 -0.65 19.81; H96 3.38 -1.17 20.38"}}, {"sort": "exchange of its H with the face's Si–H", "equation": "Si–H* + PH₂(tBu) → Si–PH(tBu)* + H₂", "reacting_bonds": {"where_the_path's_search_began": "at a SiH bonded to three Si, with that group's own hydrogen", "bonds_to_form": ["H76–H83", "P81–Si52"], "bonds_to_break": ["Si52–H76", "P81–H83"]}, "outcome": "One saddle was found on the path.", "values": [{"quantity": "barrier, from the bound molecule to the highest saddle", "eV": {"r²SCAN+rVV10": 1.85, "HSE06-D3(BJ)": 1.86, "optB88-vdW": 1.91, "rev-vdW-DF2": 1.8, "ωB97M-V": 2.3}, "agreement": "The slab's 5 methods with dispersion span 0.50 eV, or 27% of r²SCAN+rVV10's value."}, {"quantity": "energy of the highest saddle, from the reactants apart", "eV": {"r²SCAN+rVV10": 1.53, "HSE06-D3(BJ)": 1.41, "optB88-vdW": 1.46, "rev-vdW-DF2": 1.47, "ωB97M-V": 1.87}, "agreement": "The slab's 5 methods with dispersion agree on the sign, and span 0.46 eV, or 30% of r²SCAN+rVV10's value."}, {"quantity": "energy of the path's last minimum, from the reactants apart. It lies near or above the products apart, and no barrier between the two is known", "eV": {"r²SCAN+rVV10": -0.04, "HSE06-D3(BJ)": -0.22, "optB88-vdW": -0.16, "rev-vdW-DF2": -0.07, "ωB97M-V": -0.09}, "agreement": "The slab's 5 methods with dispersion agree on the sign, and span 0.18 eV, about a value near zero."}, {"quantity": "reaction energy with the by-product in the gas, from the reactants apart", "eV": {"r²SCAN+rVV10": -0.35, "HSE06-D3(BJ)": -0.47, "optB88-vdW": -0.49, "rev-vdW-DF2": -0.4, "ωB97M-V": -0.33}, "agreement": "The slab's 5 methods with dispersion agree on the sign, and span 0.16 eV, or 46% of r²SCAN+rVV10's value."}], "states": [{"state": "the saddle", "is": "a saddle", "energy_eV": 1.53, "lengths_Å": {"H76–H83": 1.3, "P81–Si52": 2.31, "Si52–H76": 1.87, "P81–H83": 1.51}, "angles_deg": {"Si52–H76–H83": 106, "P81–H83–H76": 101, "H76–Si52–P81": 62, "H83–P81–Si52": 81}, "imaginary_wavenumber_per_cm": 1228, "bonded_neighbours_Å": {"Si52": "H76 1.87, P81 2.31, Si44 2.34, Si43 2.35, Si49 2.50", "H76": "Si52 1.87", "P81": "H82 1.41, H83 1.51, C85 1.89, Si52 2.31", "H83": "P81 1.51"}, "loewdin_charges_e": {"Si52": 0.16, "H76": -0.19, "P81": 0.4, "H83": 0.09, "mean of all atoms": 0.04}, "gap_eV": {"r²SCAN+rVV10": 1.66, "HSE06-D3(BJ)": 2.08}, "dipole_e_Å": 0.59}, {"state": "the path's end", "is": "a minimum", "energy_eV": -0.04, "lengths_Å": {"H76–H83": 0.75, "P81–Si52": 2.3, "Si52–H76": 2.79, "P81–H83": 2.44}, "bonded_neighbours_Å": {"Si52": "P81 2.30, Si44 2.38, Si43 2.38, Si49 2.41", "H76": "H83 0.75", "P81": "H82 1.42, C85 1.88, Si52 2.30", "H83": "H76 0.75"}, "loewdin_charges_e": {"Si52": 0.11, "H76": 0.0, "P81": 0.13, "H83": 0.04, "mean of all atoms": 0.04}, "gap_eV": {"r²SCAN+rVV10": 1.67, "HSE06-D3(BJ)": 2.1}, "dipole_e_Å": 0.25}, {"state": "the surface after the step", "is": "a minimum", "lengths_Å": {"P81–Si52": 2.28}, "bonded_neighbours_Å": {"Si52": "P81 2.28, Si44 2.36, Si43 2.36, Si49 2.43", "P81": "H82 1.42, C85 1.89, Si52 2.28"}, "loewdin_charges_e": {"Si52": 0.1, "P81": 0.13, "mean of all atoms": 0.04}, "gap_eV": {"r²SCAN+rVV10": 1.67, "HSE06-D3(BJ)": 2.1}, "band_edges_from_the_vacuum_eV": {"r²SCAN+rVV10": {"highest_filled": -4.89, "lowest_empty": -3.22}, "HSE06-D3(BJ)": {"highest_filled": -5.16, "lowest_empty": -3.06}}, "dipole_e_Å": 0.27}]}, {"sort": "scission of its P–tBu bond", "equation": "PH₂(tBu) → PH₂* + tBu*, opening one of the face's Si–Si bonds", "reacting_bonds": {"where_the_path's_search_began": "with the molecule's P brought to a SiH bonded to three Si, and its C to a SiH bonded to three Si, across the bond between those", "bonds_to_form": ["P81–Si49", "C85–Si52"], "bonds_to_break": ["P81–C85", "Si49–Si52"]}, "outcome": "Two saddles were found on the path. The product has a lower form, which a learned potential found and DFT relaxed, and the way to it wasn't calculated. The reaction energy is that form's.", "values": [{"quantity": "barrier, from the bound molecule to the highest saddle", "eV": {"r²SCAN+rVV10": 2.11, "HSE06-D3(BJ)": 2.13, "optB88-vdW": 2.07, "rev-vdW-DF2": 2.06}, "agreement": "The slab's 4 methods with dispersion span 0.07 eV, or 3% of r²SCAN+rVV10's value."}, {"quantity": "energy of the highest saddle, from the reactants apart", "eV": {"r²SCAN+rVV10": 1.79, "HSE06-D3(BJ)": 1.68, "optB88-vdW": 1.62, "rev-vdW-DF2": 1.72}, "agreement": "The slab's 4 methods with dispersion agree on the sign, and span 0.17 eV, or 9% of r²SCAN+rVV10's value."}, {"quantity": "reaction energy with all the products on the surface, from the reactants apart", "eV": {"r²SCAN+rVV10": -0.16, "HSE06-D3(BJ)": -0.38, "optB88-vdW": -0.33, "rev-vdW-DF2": -0.18}, "agreement": "The slab's 4 methods with dispersion agree on the sign, and span 0.22 eV, or 138% of r²SCAN+rVV10's value."}], "notes": ["Where two minima follow each other on the path, the saddle between them wasn't located. They can differ in conformation or in bonding."], "states": [{"state": "saddle 2", "is": "a saddle", "energy_eV": 1.79, "lengths_Å": {"P81–Si49": 2.38, "C85–Si52": 2.76, "P81–C85": 2.57, "Si49–Si52": 3.91}, "angles_deg": {"C85–P81–Si49": 173, "Si52–Si49–P81": 30, "P81–C85–Si52": 49, "Si49–Si52–C85": 94}, "imaginary_wavenumber_per_cm": 240, "bonded_neighbours_Å": {"Si49": "H73 1.50, Si48 2.34, Si41 2.34, P81 2.38", "Si52": "H76 1.50, P81 2.20, Si44 2.35, Si43 2.36", "P81": "H82 1.41, H83 1.41, Si52 2.20, Si49 2.38", "C85": "C87 1.51, C84 1.51, C86 1.52"}, "loewdin_charges_e": {"Si49": 0.1, "Si52": 0.34, "P81": 0.39, "C85": -0.13, "mean of all atoms": 0.04}, "gap_eV": {"r²SCAN+rVV10": 0.65, "HSE06-D3(BJ)": 1.03}, "dipole_e_Å": 0.1}, {"state": "the settled product", "bonded_neighbours_Å": {"Si49": "H73 1.50, P81 2.28, Si48 2.36, Si41 2.36", "Si52": "H76 1.50, C85 1.91, Si43 2.36, Si44 2.36", "P81": "H83 1.42, H82 1.42, Si49 2.28", "C85": "C86 1.52, C84 1.53, C87 1.53, Si52 1.91"}, "loewdin_charges_e": {"Si49": 0.23, "Si52": 0.42, "P81": -0.01, "C85": -0.12, "mean of all atoms": 0.04}, "gap_eV": {"r²SCAN+rVV10": 1.73, "HSE06-D3(BJ)": 2.16}, "dipole_e_Å": 0.18}]}], "other_sorts_that_were_searched": [{"sort": "exchange of its tBu with the face's Si–H", "equation": "Si–H* + PH₂(tBu) → Si–PH₂* + isobutane", "outcome": "The potential ranked it behind those above, so DFT didn't follow it."}, {"sort": "a swap of its tBu for the hydrogen of the face's Si–H", "equation": "Si–H* + PH₂(tBu) → Si–tBu* + PH₃", "outcome": "The potential ranked it behind those above, so DFT didn't follow it."}], "rates": {"about": "Rates are by transition-state theory, from each named method's energies on r²SCAN+rVV10's structures, with a value for each temperature. The spread is the range of the methods' logarithms. rev-vdW-DF2 and optB88-vdW are close kin, so their agreement shows little. Gases are ideal, with their translation, rigid rotation, symmetry number and spin. Calculated vibrations are r²SCAN+rVV10's harmonic ones, of the whole molecule and of the surface's light atoms that it engages. A small imaginary one counts as real, and any under 50 cm⁻¹ is raised to that. Estimated vibrations come from a rule of ours, which turns a gas's rigid motions into soft vibrations and is fitted to calculated ones, so their prefactors are only typical ones. On 919 calculated states, most of them outside that fit, it misses the free energy's thermal part by 12% on average (about 13-fold in a rate at 280 °C), and by far more with bulky ligands, so it's shifted to match a like calculated state where there is one. Every site is taken to cover 0.2 nm², to match the calculated one, to ignore its neighbours and to trap each molecule that strikes it while it's empty. Desorption follows from that by detailed balance. “At once” marks a constant over kT/h, about 10¹³ s⁻¹, where this theory fails and no spread is given. A reaction's rate is how fast an unreacted site is converted for good, if that were its only reaction. A product can fall back until its by-product leaves, or until a further step uses it up, which is assumed to take a second. Only the time that a site spends unreacted is counted, so a rate can exceed that step's. The rate includes the wait for a molecule, so it can't exceed the collisions, and methods that all reach that limit may still differ on the barrier. Tunnelling, other conformers and a weakly bound molecule's free gliding are left out, so the spread isn't the whole error. These are single steps on an ideal face, and not rates of growth.", "celsius": [150, 250, 350, 450], "gas_pressure_Pa": 10, "log10_collisions_with_a_site_per_second": [4.4, 4.4, 4.3, 4.3], "the_whole_molecule": {"vibrations": "calculated", "entropy_of_adsorption_J_per_mol_K_at_250_C_and_1_bar": -155, "desorption": {"log10_rate_constant_per_second": {"r²SCAN+rVV10": ["at once", "at once", "at once", "at once"], "rev-vdW-DF2": ["at once", "at once", "at once", "at once"], "optB88-vdW": [12.2, 13.0, "at once", "at once"], "HSE06-D3(BJ)": [12.1, 12.9, "at once", "at once"], "ωB97M-V": [12.3, "at once", "at once", "at once"]}}, "log10_share_of_sites_taken_if_it_did_not_react": {"r²SCAN+rVV10": [-9.2, -9.8, -10.1, -10.4], "rev-vdW-DF2": [-9.1, -9.7, -10.1, -10.3], "optB88-vdW": [-7.8, -8.6, -9.2, -9.5], "HSE06-D3(BJ)": [-7.7, -8.5, -9.1, -9.5], "ωB97M-V": [-7.9, -8.7, -9.2, -9.6], "spread": [1.5, 1.3, 1.0, 0.9]}}, "reactions": [{"equation": "PH₂(tBu) → PH(tBu)* + H*, opening one of the face's Si–Si bonds", "note": "By r²SCAN+rVV10 at 250 °C its product mostly falls back, so its rate rests on the assumed further step, and would be higher if that is quicker.", "vibrations": "calculated", "over_its_transition_state_from_the_bound_molecule": {"log10_prefactor_per_second_at_250_C": 12.1, "arrhenius_activation_energy_eV_at_250_C": {"r²SCAN+rVV10": 1.1, "rev-vdW-DF2": 1.05, "optB88-vdW": 1.07, "HSE06-D3(BJ)": 1.04, "ωB97M-V": 1.4}, "log10_rate_constant_per_second": {"r²SCAN+rVV10": [-0.9, 1.6, 3.3, 4.5], "rev-vdW-DF2": [-0.4, 2.0, 3.6, 4.8], "optB88-vdW": [-0.6, 1.8, 3.5, 4.7], "HSE06-D3(BJ)": [-0.3, 2.1, 3.7, 4.9], "ωB97M-V": [-4.5, -1.4, 0.8, 2.4], "spread": [4.2, 3.5, 2.9, 2.5]}}, "log10_reverse_rate_constant_per_second": {"r²SCAN+rVV10": [-2.4, 0.6, 2.6, 4.0], "rev-vdW-DF2": [-1.7, 1.1, 3.0, 4.4], "optB88-vdW": [-2.6, 0.4, 2.4, 3.9], "HSE06-D3(BJ)": [-1.7, 1.1, 3.0, 4.4], "ωB97M-V": [-6.0, -2.3, 0.1, 1.9], "spread": [4.3, 3.4, 2.9, 2.5]}, "log10_rate_of_first_reaching_its_product_per_site_per_second": {"r²SCAN+rVV10": [-10.2, -8.2, -6.9, -5.9], "rev-vdW-DF2": [-9.5, -7.7, -6.4, -5.5], "optB88-vdW": [-8.4, -6.8, -5.7, -4.9], "HSE06-D3(BJ)": [-8.0, -6.5, -5.4, -4.6], "ωB97M-V": [-12.4, -10.1, -8.4, -7.2], "spread": [4.4, 3.6, 3.0, 2.6]}, "log10_rate_per_site_per_second_if_it_were_the_only_reaction": {"r²SCAN+rVV10": [-10.2, -8.9, -9.4, -9.9], "rev-vdW-DF2": [-9.5, -8.8, -9.5, -9.9], "optB88-vdW": [-8.4, -7.3, -8.1, -8.7], "HSE06-D3(BJ)": [-8.0, -7.6, -8.4, -9.0], "ωB97M-V": [-12.4, -10.1, -8.8, -9.1], "spread": [4.4, 2.8, 1.4, 1.2]}}, {"equation": "Si–H* + PH₂(tBu) → Si–PH(tBu)* + H₂", "vibrations": "calculated and estimated", "over_its_transition_state_from_the_bound_molecule": {"log10_prefactor_per_second_at_250_C": 12.1, "log10_rate_constant_per_second": {"r²SCAN+rVV10": [-9.1, -5.0, -2.3, -0.3], "rev-vdW-DF2": [-8.4, -4.5, -1.8, 0.1], "optB88-vdW": [-9.7, -5.6, -2.7, -0.7], "HSE06-D3(BJ)": [-9.2, -5.1, -2.3, -0.3], "ωB97M-V": [-14.4, -9.3, -5.9, -3.4], "spread": [6.0, 4.8, 4.1, 3.5]}}, "log10_rate_per_site_per_second_if_it_were_the_only_reaction": {"r²SCAN+rVV10": [-18.3, -14.8, -12.4, -10.6], "rev-vdW-DF2": [-17.6, -14.2, -11.9, -10.2], "optB88-vdW": [-17.5, -14.2, -11.9, -10.2], "HSE06-D3(BJ)": [-16.8, -13.6, -11.4, -9.8], "ωB97M-V": [-22.3, -18.1, -15.1, -13.0], "spread": [5.5, 4.5, 3.7, 3.2]}}, {"equation": "PH₂(tBu) → PH₂* + tBu*, opening one of the face's Si–Si bonds", "vibrations": "calculated and estimated", "over_its_transition_state_from_the_bound_molecule": {"log10_prefactor_per_second_at_250_C": 12.1, "log10_rate_constant_per_second": {"r²SCAN+rVV10": [-12.8, -8.0, -4.8, -2.5], "rev-vdW-DF2": [-12.1, -7.5, -4.3, -2.1], "optB88-vdW": [-12.3, -7.6, -4.4, -2.1], "HSE06-D3(BJ)": [-13.0, -8.2, -5.0, -2.6], "spread": [0.9, 0.7, 0.7, 0.5]}}, "log10_rate_per_site_per_second_if_it_were_the_only_reaction": {"r²SCAN+rVV10": [-22.0, -17.8, -14.9, -12.9], "rev-vdW-DF2": [-21.2, -17.2, -14.4, -12.6], "optB88-vdW": [-20.0, -16.2, -13.6, -11.8], "HSE06-D3(BJ)": [-20.7, -16.7, -14.0, -12.1], "spread": [2.0, 1.6, 1.3, 1.1]}}]}, "run_times": ["placing of the adsorbate's starts, by geometry alone: 4 s on 4 vCPUs (AMD EPYC).", "relaxations with a learned potential, and not DFT, 2 runs (96 atoms): 3 to 27 s each on one shared H100.", "anneals by molecular dynamics, and relaxations with a learned potential, and not DFT, 4 runs (94 to 96 atoms): 10 to 60 s each on one shared H100.", "search for poses with the learned potential PET-MAD-S 1.6.0 and D3 (96 atoms): 1,088 s on 16 vCPUs (AMD EPYC).", "r²SCAN+rVV10 relaxation, with the learned potential PET-MAD choosing the steps, 14 runs (80 to 96 atoms): 30 to 202 s each on 16 vCPUs (AMD EPYC, Intel Xeon).", "r²SCAN+rVV10 single point, with a search for lower electronic states, 23 runs (80 to 96 atoms): 46 to 224 s each on 16 vCPUs (AMD EPYC, Intel Xeon).", "r²SCAN+rVV10 relaxation of a molecule in the DFT code, with the learned potential PET-MAD choosing the steps, 2 runs (2 to 16 atoms): 20 to 124 s each on 8 vCPUs (AMD EPYC, Intel Xeon).", "r²SCAN+rVV10 single point of a molecule in the DFT code, with a search for lower electronic states, 2 runs (2 to 16 atoms): 39 to 141 s each on 8 vCPUs (AMD EPYC, Intel Xeon).", "search for the step's paths with the learned potential PET-MAD and D3(BJ), 5 runs (96 atoms): 3,124 to 8,383 s each on 16 vCPUs (AMD EPYC, Intel Xeon).", "first guesses at the step's saddles with the learned potential PET-MAD and D3(BJ), 5 runs (96 atoms): 287 to 403 s each on 16 vCPUs (AMD EPYC).", "searches for saddles and their ends with a learned potential, and not DFT, 15 runs (96 atoms): 13 to 676 s each on one shared H100.", "turning groups about their bonds, with no energies, 5 runs: 2 to 3 s each on 4 vCPUs (AMD EPYC).", "checks of the proposed structures with the learned potential PET-MAD and D3(BJ), 5 runs (96 atoms): 52 to 178 s each on 8 vCPUs (AMD EPYC, Intel Xeon).", "r²SCAN+rVV10 search for saddles and their ends in the DFT code, with the learned potential PET-MAD choosing the steps, 3 runs (96 atoms): 541 to 1,503 s each on 32 vCPUs (AMD EPYC, Intel Xeon).", "rev-vdW-DF2 single point of a molecule in the DFT code, with a search for lower electronic states, 2 runs (2 to 16 atoms): 27 to 31 s each on 8 vCPUs (Intel Xeon).", "optB88-vdW single point of a molecule in the DFT code, with a search for lower electronic states, 2 runs (2 to 16 atoms): 33 to 36 s each on 8 vCPUs (Intel Xeon).", "HSE06-D3(BJ) single point of a molecule in the DFT code, with a search for lower electronic states, 2 runs (2 to 16 atoms): 36 to 44 s each on 8 vCPUs (Intel Xeon).", "ωB97M-V single point of a molecule in the DFT code, with a search for lower electronic states, 2 runs (2 to 16 atoms): 88 to 194 s each on 8 vCPUs (Intel Xeon).", "rev-vdW-DF2 single point, with a search for lower electronic states, 3 runs (80 to 96 atoms): 31 to 77 s each on 16 vCPUs (AMD EPYC, Intel Xeon).", "optB88-vdW single point, with a search for lower electronic states, 3 runs (80 to 96 atoms): 44 to 117 s each on 16 vCPUs (AMD EPYC, Intel Xeon).", "HSE06-D3(BJ) single point, with a search for lower electronic states (80 atoms): 17 s on one H200.", "ωB97M-V single point, with a search for lower electronic states (80 atoms): 43 s on one H200.", "rev-vdW-DF2 single points on 4 structures in the DFT code, with a search for lower electronic states, 3 runs (96 atoms): 164 to 338 s each on 16 vCPUs (AMD EPYC, Intel Xeon).", "optB88-vdW single points on 4 structures in the DFT code, with a search for lower electronic states, 3 runs (96 atoms): 196 to 644 s each on 16 vCPUs (AMD EPYC, Intel Xeon).", "HSE06-D3(BJ) single points on 4 structures in the DFT code, with a search for lower electronic states, 3 runs (96 atoms): 1,032 to 2,959 s each on 16 vCPUs (AMD EPYC, Intel Xeon).", "ωB97M-V single points on 4 structures in the DFT code, with a search for lower electronic states, 2 runs (96 atoms): 4,559 to 6,072 s each on 16 vCPUs (AMD EPYC).", "HSE06-D3(BJ) single point, with a search for lower electronic states, 2 runs (96 atoms): 270 to 289 s each on 16 vCPUs (AMD EPYC).", "ωB97M-V single point, with a search for lower electronic states, 2 runs (96 atoms): 1,149 to 2,487 s each on 16 vCPUs (AMD EPYC, Intel Xeon).", "r²SCAN+rVV10 force constants by finite differences in the DFT code, 8 runs (80 to 96 atoms): 84 to 1,998 s each on 16 vCPUs (AMD EPYC, Intel Xeon).", "r²SCAN+rVV10 force constants by finite differences in the DFT code (16 atoms): 1,417 s on 8 vCPUs (Intel Xeon)."]}